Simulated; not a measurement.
{"formula": "Zn2Sn2SbAs3", "space_group": "C2", "property": "orbital make-up of the electronic states", "method": {"name": "r²SCAN+rVV10, with Löwdin's projections of the states", "program": "our DFT code", "known_error": "In our tests on 61 crystals, our DFT code and VASP agreed within 0.05 eV on a centre and 1 point on a share nine times in ten, but another choice of orbitals often changes a share by 10 to 60% of itself, and typically moves a centre by 0.1 eV, or by 0.3 for an early metal's d and 0.7 for a metal's p."}, "notes": ["Our DFT code projects the states on free atoms' orbitals, made orthogonal by Löwdin's method, and our own script averages over energy, so counts and shares are approximate.", "A shell's centre is the mean energy of the middle 80% of its filled states, over all its element's atoms, and its marks are the means around their 10% and 90% points. Its count includes its share of the bonds, so a formally empty shell has one too.", "In our tests against measurement (in arXiv:1505.05245 and arXiv:2007.11150), r²SCAN put the d states of Zn and Cd 1.6 to 3.2 eV too high.", "Energies are from the valence-band top, and states are counted down to −17 eV. A shell may have gaps between its marks, so its centre is a mean and needn't be a level. Weight in a distant band can pull a mark far out, and the centre too.", "The shares of the highest filled and the lowest empty state are means over any states that are degenerate with them. Those within 0.3 eV can differ, since a flatter band nearby can outweigh that state.", "The rest of the states lies in shells that aren't named, such as most elements' outer s, or in no orbital, as between the atoms. Most metals' empty p shells aren't projected on, so their neighbours' counts and shares take in part of that weight.", "These states are calculated without spin–orbit coupling, which would split Sb 5p and Sn 5p, and could mix or swap the make-up of the band edges.", "The remaining notes are on the crystal's structure and ground state.", "The ground state's two gaps alone don't show whether spin–orbit coupling has inverted the bands.", "With spin–orbit coupling a gap in r²SCAN+rVV10 is usually too narrow, unless the bands are inverted, so it needn't be nearer the real one than the gap without."], "caution": "Some of these results are doubtful; see the notes after them.", "structure": {"cell": {"a": 13.328, "b": 5.943, "c": 5.956, "beta": 116.46}, "sites": [["Zn", "4c", 0.1314, 0, 0.8672], ["Sn", "4c", 0.1276, 0.4761, 0.3874], ["Sb", "2a", 0, 0.7682, 0], ["As", "2b", 0, 0.2106, 0.5], ["As", "4c", 0.2498, 0.7372, 0.7707]], "relaxed_in": "r²SCAN+rVV10", "starting_structure": "a calculated one from the Open Quantum Materials Database"}, "values": {"filled_shells": {"Zn 3d": {"electrons_per_atom": 10.0, "centre_eV": -7.21, "lower_mark_eV": -7.5, "upper_mark_eV": -6.9}, "Sn 5s": {"electrons_per_atom": 1.3, "centre_eV": -8.19, "lower_mark_eV": -12.2, "upper_mark_eV": -5.1}, "Sn 5p": {"electrons_per_atom": 2.3, "centre_eV": null, "lower_mark_eV": null, "upper_mark_eV": -1.7}, "Sb 5s": {"electrons_per_atom": 1.7, "centre_eV": -9.38, "lower_mark_eV": -10.5, "upper_mark_eV": -4.3}, "Sb 5p": {"electrons_per_atom": 3.8, "centre_eV": -2.64, "lower_mark_eV": -6.3, "upper_mark_eV": -0.8}, "As 4s": {"electrons_per_atom": 1.7, "centre_eV": -11.13, "lower_mark_eV": -12.3, "upper_mark_eV": -5.5}, "As 4p": {"electrons_per_atom": 4.0, "centre_eV": -3.07, "lower_mark_eV": -6.6, "upper_mark_eV": -1.1}}, "shares_within_0.3_eV_of_the_valence_band_top_percent": {"As 4p": 57, "Sb 5p": 29, "Sn 5p": 5, "Zn 3d": 3, "As 4s": 1, "the rest": 5}, "shares_within_0.3_eV_of_the_conduction_band_bottom_percent": {"As 4s": 21, "As 4p": 21, "Sn 5s": 21, "Sn 5p": 7, "Sb 5p": 4, "Sb 5s": 4, "the rest": 22}, "shares_of_the_highest_filled_state_percent": {"As 4p": 49, "Sb 5p": 40, "Zn 3d": 3, "Sn 5p": 3, "the rest": 5}, "shares_of_the_lowest_empty_state_percent": {"As 4s": 26, "Sn 5s": 24, "As 4p": 13, "Sn 5p": 5, "Sb 5s": 5, "Sb 5p": 2, "the rest": 25}}, "ground_state": {"method": "r²SCAN+rVV10", "program": "our DFT code", "energy_above_hull_meV_per_atom": 14, "magnetic_order": "none"}, "notes_on_the_results": {"notes": ["Part of Sn 5p lies far down, among the s bands, which pull its lower mark down to −11.2 eV, and can pull its centre too, which comes out at −4.38 eV, so neither is given as a value.", "At the conduction-band bottom the band is so light that few k-points lie near it, so the shares within 0.3 eV of it may be off by 10 points.", "The remaining notes are on the crystal's structure and ground state.", "In r²SCAN+rVV10, a gap as narrow as this crystal's is often half the real one, or less."]}, "run_times": {"this_property": ["Our DFT code, r²SCAN+rVV10 single point with density of states (8 atoms, 6×6×6 k-mesh, 11×11×11 k-mesh for the density of states): 61 s on 16 vCPUs (AMD EPYC)."]}}